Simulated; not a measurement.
{"formula": "BaLaAlO4", "space_group": "P2_12_12_1", "property": "Bader charges", "method": {"name": "r²SCAN, with Bader's analysis of the density", "program": "our DFT code", "known_error": "In our tests on over 100 crystals, our DFT code's and VASP's mean charges of an element differed by 0.01 e in the median, and by about 0.3 e at most, in perchlorates, where our DFT code's match a calculation with all the electrons."}, "notes": ["A Bader charge is not an oxidation state: in a salt it's usually smaller, and in an alloy it also counts how the atoms share the space.", "Our own script averages the atoms' charges, and gives any maximum of the density on a bond between two like atoms of a non-metal or metalloid to those atoms.", "The remaining notes are on the crystal's structure and ground state.", "The gap in r²SCAN is typically 20 to 30% too narrow, by our tests."], "structure": {"cell": {"a": 5.831, "b": 7.279, "c": 9.859}, "sites": [["Ba", "4a", 0.0126, 0.0859, 0.4189], ["La", "4a", 0.0156, 0.2472, 0.8028], ["Al", "4a", 0.0172, 0.5271, 0.4161], ["O", "4a", 0.0052, 0.4155, 0.5754], ["O", "4a", 0.1176, 0.7495, 0.4491], ["O", "4a", 0.2411, 0.4359, 0.3159], ["O", "4a", 0.2411, 0.9874, 0.1725]], "relaxed_in": "r²SCAN", "starting_structure": "a calculated one from the Materials Project"}, "values": {"mean_charges_e": {"Ba": 1.55, "La": 2.17, "Al": 2.53, "O": -1.56}, "mean_basin_volumes_Å3": {"Ba": 22.9, "La": 17.9, "Al": 3.5, "O": 15.1}}, "ground_state": {"method": "r²SCAN", "program": "our DFT code", "energy_above_hull_meV_per_atom": 0, "magnetic_order": "none"}, "run_times": {"this_property": ["Our DFT code, r²SCAN single point with Bader charges (28 atoms, 90 k-points): 15 s on 16 vCPUs (AMD EPYC)."]}}